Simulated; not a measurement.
{"formula": "Ba2SrWO6", "space_group": "C2/m", "property": "point defect", "of": {"defect": "K on Ba's site"}, "method": {"name": "HSE06 supercell at one k-point, with the atoms held where r²SCAN left them after a search in PBEsol, and corrected for its size", "program": "VASP 6.6.1, with our DFT code for the band gap and the permittivities, and pydefect 0.10.1 for the correction", "known_error": "Only two deep acceptors' levels were checked, which were 0.06 and 0.13 eV deeper than measured; it binds localised holes less deeply than our study in r²SCAN, by up to 2 eV in the widest gaps."}, "notes": ["Charges from +1 to −1 were calculated, in a supercell of 60 atoms whose images lie 10.4 Å apart. There, at one mean-value k-point, away from Γ, VASP relaxed nine defect structures with PBEsol, and then, with r²SCAN, the best at each charge that the defect held. A relaxation stops, often at its first step in the second functional, once it is predicted to gain under 4 meV more in the first or 8 meV in the second, and that gain is counted. One that runs out of steps may have up to 50 meV left. The size correction (after Kumagai and Oba) uses a static permittivity of 19 to 31 by axis.", "This K has no valence electron left to give once the defect's charge is −1, so at +1 the further holes are on the host's atoms. Only the nearest neighbours are listed, so longer bonds may be left out.", "In such a compound of W, HSE06's gap may be too wide as well as too narrow, and the levels' depths err with it.", "The remaining notes are on the crystal's structure and ground state.", "In a wide-gap oxide of Ti, V, Nb, Ta, Mo or W, the gap in r²SCAN is typically 0 to 15% below the measured edge of absorption, by our tests."], "caution": "Some of these results are doubtful; see the notes after them.", "structure": {"cell": {"a": 10.444, "b": 6.036, "c": 6.138, "beta": 125.03}, "sites": [["Ba", "4i", 0.2477, 0, 0.7409], ["Sr", "2a", 0, 0, 0], ["W", "2d", 0, 0.5, 0.5], ["O", "4i", 0.2815, 0, 0.2089], ["O", "8j", 0.0404, 0.2749, 0.3233]], "relaxed_in": "r²SCAN", "starting_structure": "a calculated one from the Materials Project"}, "values": {"host_band_gap_eV": 4.3, "stable_charges": [1, -1], "transition_levels": [{"charges": "+1/-1", "above_valence_band_eV": 1.01, "below_conduction_band_eV": 3.29}]}, "ground_state": {"method": "r²SCAN", "program": "our DFT code", "energy_above_hull_meV_per_atom": 0, "magnetic_order": "none"}, "notes_on_the_results": {"notes": ["VASP then ran HSE06 on four of the defect's structures and on the perfect cell, with the atoms held. Those are the states that were stable in r²SCAN or might become so, and the hybrid hasn't tested any other charge. The valence-band top is the perfect cell's highest level, moved by r²SCAN's step from its k-point to the true top, and the gap of 4.3 eV is HSE06's by our DFT code. These values leave out spin–orbit coupling, which narrows the ground state's gap by 0.02 eV.", "As the Fermi level rises through the gap, the defect's charge goes from +1 to −1. (+1/−1) lies 1.01 eV above the valence-band top and 3.29 eV below the conduction-band bottom. It takes more than one electron at once (negative U), and there the charge 0 lies 0.20 eV higher.", "Counting from the valence-band top, the study from r²SCAN's energies, in the same gap, has (+1/0) unsettled at 0.75 eV; (0/−1) at 1.09 eV. That study's energy at a charge of 0 isn't plain r²SCAN's, whose self-interaction tends to spread a carrier. The trapped hole's energy is taken from its orbital, as calculated in the same structure without that carrier.", "At a charge of −1, it has 9 O at 2.78 to 3.29 Å, where Ba had 9 O at 2.69 to 3.26 Å. At a charge of +1, it has 10 O at 2.65 to 3.36 Å, where Ba had 9 O at 2.69 to 3.26 Å (of which 1 O is now 3.28 Å away), and lies 0.3 Å off the site, and one O atom has moved 0.9 Å towards the defect's site, and two O have formed a bond of 1.50 Å.", "At a charge of +1, HSE06 leaves a force of 0.7 eV/Å, net of any in the perfect cell, on an atom, so that state might gain up to some tenths of an eV by relaxing. With self-interaction taken out, the study in r²SCAN traps a hole 1.09 eV from the valence-band top, at a charge of 0. Methods can differ by half an eV or more on such a carrier, even on one structure."]}, "run_times": {"this_property": ["Our DFT code, r²SCAN single point (10 atoms, 4×4×4 k-mesh): 9 s on 4 vCPUs (AMD EPYC).", "Our DFT code, HSE06 single point with band energies (10 atoms, 3×3×3 k-mesh, bands at 5 k-points): 32 s on 16 vCPUs (AMD EPYC).", "Our DFT code, r²SCAN single point with band energies (10 atoms, 5×5×5 k-mesh, bands at 4 k-points): 13 s on 4 vCPUs (AMD EPYC).", "Our DFT code, r²SCAN DFPT Γ-point phonons, permittivity and Born charges with their ground state (10 atoms, 4×4×4 k-mesh, further k-points of its own for the field's response): 24 s on 16 vCPUs (AMD EPYC).", "pydefect, finite-size charge corrections, 21 runs: 2 s each on 4 vCPUs, summing to 42 s.", "Its runs, timed or not, include those on the perfect crystal, and the semilocal search for the defect's structures."]}}